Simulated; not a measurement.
{"step": "Ir(acac)* + O* → Ir(CH3C(O)CC(CH3)O)* + OH*", "abbreviations": {"acac": "acetylacetonate, C5H7O2"}, "face": "Ir(211)", "about": "Part of a network of reactions for the thermal atomic layer deposition of Ir on itself. The slab was cut from the crystal at rev-vdW-DF2's lattice (a = 3.859 Å), and is 8.5 Å thick, with its lowest 50% of atoms held. It has (111) terraces three atoms wide, between (100) steps. In rev-vdW-DF2's tests of this slab with Cl, CO and an adatom, a finer k-mesh than the energies' moved an energy of adsorption by up to 0.008 eV (0.4%), a wider cell (where the site was the same) by 0.009 eV (0.5%), and more held layers by 0.02 eV (1.2%), where the percentages are of those energies' mean size.", "method": "Plane-wave PAW DFT in our DFT code. rev-vdW-DF2 made the structures and vibrations, from starts that learned potentials proposed, and r²SCAN+rVV10, optB88-vdW and RPBE are single points on those structures. optB88-vdW is close kin to rev-vdW-DF2, so their agreement shows little, and RPBE has no dispersion, so it binds large fragments too weakly. A star marks what is adsorbed. Each fragment is alone in its cell on a clean face, where a film that grows is crowded and rough. Energies are electronic, with no zero-point energy unless they say so. The slab is Ir72, with its lowest 36 atoms held, in a cell of 1.09 nm² by 25 Å, with a dipole correction. Its k-mesh is 2×2 shifted for structures and 3×3 shifted for energies, which are extrapolated from a Gaussian smearing of 0.2 eV. Each energy had a search for lower electronic states. rev-vdW-DF2's also tested for a magnet, and the other methods have spin only where it found one. Wavenumbers are with the slab held still, so by the reduced mass the stretch of a bond to one of its atoms is too low, by up to about half where that atom is much the lighter. Reactants and products are each at their lowest found, and apart, from runs that aren't among those timed here. Atoms count as bonded within 1.22 times the sum of their covalent radii plus 0.1 Å, and hollows of different stacking aren't told apart.", "search": "The learned potential PET-MAD began 18 scans and 40 guesses with the bonds half made, and refined the lowest, which it also tried at 24 other places. Another learned potential climbed from 32 copies of the lowest tops. DFT tried 3 of the lowest paths, and a lower one may exist. Moves between sites and conformers are taken to be faster than the step. One calculator jumped between all these structures, which is the likely cause of any warning on its trajectory's energy.", "known_errors": ["Against 15 barriers of small molecules on Ru, Rh, Ir and NiAl, derived from measurements (three are those of functionals that match molecular beams, one of them RPBE), the mean absolute error was 0.41 eV (46% of the mean size) in rev-vdW-DF2, 0.50 (55%) in r²SCAN+rVV10, 0.35 (39%) in optB88-vdW and 0.16 (18%) in RPBE. On average rev-vdW-DF2 put the 7 from the gas 0.56 eV (77%) too low, the 5 splittings on the surface 0.29 eV (31%) too low and the 3 recombinations 0.28 eV (22%) too high. In rev-vdW-DF2, 29 differences between them of over 0.2 eV (0.87 on average) were 58% off, and 86% had the right sign. So rev-vdW-DF2 missed our pass mark (0.2 eV and 25%, with differences under 50% off and 85% right in sign). RPBE met it. Trends between faces are barely tested. No measured case had a halogen, a precursor or a large ligand, or was on Mo or a silicide.", "In all 26 whole reactions that were checked against tabulated enthalpies (of metal halides, carbonyls and RuO₄), all four methods put the way from the gaseous precursor to the film too far uphill, by a mean 1.6 to 1.9 eV a molecule (47% to 57% of the mean size). Their spread doesn't show this error, and how it's shared among the steps is unknown.", "A random 162 steps were searched again on PET-MAD alone, about three times as hard and from another seed. In rev-vdW-DF2 its top was over 0.1 eV lower (about 14% of a typical barrier) in 24, and that much higher in 11. Only 10 of the lower ones were converged saddles that lead to the products, and those were at most 0.5 eV lower.", "As a test of the program alone, VASP made r²SCAN+rVV10 single points on the same structures for 1099 steps of smaller fragments without spin. Its barriers differed from our DFT code's by a mean 0.004 eV (0.6% of their mean size), and by at most 0.03."], "outcome": "The top is a saddle that was converged on DFT's forces, with a negative curvature along its mode. DFT relaxations from its two sides gave the structures before and after it. Those could stop at 0.05 eV/Å, so either may be a shelf and no true minimum.", "top_above_the_reactants_eV": {"rev-vdW-DF2": 1.65, "r²SCAN+rVV10": 1.8, "optB88-vdW": 1.66, "RPBE": 1.82, "range": "0.17 eV, 10% of their mean size (0.15 eV without RPBE)"}, "reaction_energy_eV": {"rev-vdW-DF2": -0.06, "r²SCAN+rVV10": -0.11, "optB88-vdW": 0.05, "RPBE": 0.23, "range": "0.34 eV, 302% of their mean size (0.16 eV without RPBE)", "signs": "differ"}, "rates": {"about": "By transition-state theory, at kT/h over the highest in free energy of the top and the two sides, with no tunnelling, diffusion or count of equivalent paths. Where two fragments meet, a constant is per site, and is to be multiplied by both coverages. The adsorbate's atoms vibrate harmonically on a rigid slab, with imaginary modes and those under 50 cm⁻¹ raised to that, which understates the entropy of what is loosely bound.", "°C": [200, 300, 400], "forward": {"rev-vdW-DF2_zero_point_change_to_the_top_eV": -0.18, "rev-vdW-DF2_prefactor_over_the_top_at_300_°C_per_s": "1.2e+13", "log10_rate_constant_per_s": {"rev-vdW-DF2": [-2.7, 0.1, 2.1], "r²SCAN+rVV10": [-4.3, -1.2, 1.0], "optB88-vdW": [-2.8, 0.0, 2.0], "RPBE": [-4.5, -1.4, 0.8], "range": [1.8, 1.5, 1.3], "range_without_RPBE": [1.6, 1.3, 1.1]}}, "backward": {"rev-vdW-DF2_zero_point_change_to_the_top_eV": -0.14, "rev-vdW-DF2_prefactor_over_the_top_at_300_°C_per_s": "1.2e+13", "log10_rate_constant_per_s": {"rev-vdW-DF2": [-3.7, -0.7, 1.4], "r²SCAN+rVV10": [-5.8, -2.4, -0.1], "optB88-vdW": [-2.6, 0.1, 2.1], "RPBE": [-2.4, 0.4, 2.3], "range": [3.4, 2.8, 2.4], "range_without_RPBE": [3.2, 2.5, 2.2]}}}, "in_rev-vdW-DF2": {"apart": {"Ir(acac)*": "Ir to 5 Ir; C to 1 Ir (×2); O to 1 Ir", "O*": "O to 2 Ir", "Ir(CH3C(O)CC(CH3)O)*": "Ir to 5 Ir; O to 1 Ir; C to 2 Ir; C to 1 Ir", "OH*": "O to 2 Ir"}, "along_the_path": {"before": {"eV_against_the_top_on_the_structures_mesh": -1.01, "parting_C8–H9_Å": 1.09, "forming_H9–O16_Å": 2.26, "bonded": "Ir to 5 Ir; C to 1 Ir (×2); O to 1 Ir (×2)"}, "top": {"eV_against_the_top_on_the_structures_mesh": 0.0, "parting_C8–H9_Å": 1.55, "forming_H9–O16_Å": 1.12, "bonded": "Ir to 5 Ir; C to 1 Ir (×2); O to 1 Ir (×2)"}, "after": {"eV_against_the_top_on_the_structures_mesh": -1.16, "parting_C8–H9_Å": 4.61, "forming_H9–O16_Å": 0.98, "bonded": "Ir to 5 Ir; C to 2 Ir; C to 1 Ir; O to 1 Ir (×2)"}}, "at_the_top": {"bonds_to_the_slab_Å": {"Ir1–Ir(s)": [2.58, 2.59, 2.64, 2.65, 2.74], "C8–Ir(s)": [2.08], "C10–Ir(s)": [2.25], "O15–Ir(s)": [1.99], "O16–Ir(s)": [1.87]}, "own_bonds_Å": {"C2–C6": 1.5, "Ir1–O7": 2.09, "C6–O7": 1.29, "C6–C8": 1.45, "C8–C10": 1.45, "C10–C11": 1.51, "C10–O15": 1.36}, "bader_charge_e": -0.93, "bader_charges_e": {"Ir1": 0.2, "C2": -0.01, "C6": 0.75, "O7": -1.06, "C8": -0.28, "C10": 0.53, "C11": 0.04, "O15": -0.95, "O16": -0.86}, "work_function_eV": {"clean": 5.53, "with_it": 5.11}, "d_band_centre_of_the_bonded_atoms_when_clean_eV": -2.03, "largest_move_of_a_slab_atom_Å": 0.13, "wavenumbers_cm-1": "710i 68 86 96 100 103 122 132 144 151 173 196 208 271 321 345 382 409 455 480 547 609 616 714 865 936 951 976 988 1007 1084 1135 1163 1261 1309 1320 1334 1350 1403 1410 1413 1420 2917 2928 2981 2992 3041 3053", "structure_Å": "Ir1 0.00 0.00 0.80; C2 -1.05 2.90 2.56; H3 -1.15 2.75 3.65; H4 -1.71 2.17 2.06; H5 -1.36 3.93 2.33; C6 0.39 2.63 2.22; O7 0.76 1.39 2.16; C8 1.29 3.75 2.06; H9 0.53 5.10 2.21; C10 2.74 3.89 2.09; C11 3.37 5.13 2.67; H12 3.61 4.93 3.73; H13 2.70 5.99 2.61; H14 4.31 5.35 2.14; O15 3.57 2.82 2.02; O16 -0.09 6.00 1.97; Ir(s) -1.01 0.97 -1.37; Ir(s) 1.17 -0.83 -1.35; Ir(s) 1.47 1.72 -0.75; Ir(s) -2.40 -0.82 0.04; Ir(s) -0.35 -2.50 0.04; Ir(s) 1.76 4.24 0.09; Ir(s) 3.89 2.56 0.07; Ir(s) -0.34 6.06 0.12"}}, "run_times": ["a search for a fragment's poses with the learned potential PET-MAD (87 atoms): 774 s on 16 vCPUs (AMD EPYC).", "a search for a step's saddles with the learned potential PET-MAD (88 atoms): 1,886 s on 16 vCPUs (Intel Xeon).", "rev-vdW-DF2 search for a saddle and its ends in our DFT code, with the learned potential PET-MAD choosing the steps, 2 runs (88 atoms): 1,863 to 3,502 s each on 16 vCPUs (Intel Xeon).", "rev-vdW-DF2 relaxation of a slab in our DFT code (72 atoms): 37 s on 16 vCPUs (AMD EPYC).", "rev-vdW-DF2 single point on a slab in our DFT code, with a search for lower electronic states, 3 runs (72 to 88 atoms): 23 to 397 s each on 16 vCPUs (AMD EPYC).", "r²SCAN+rVV10 single point on a slab in our DFT code, with a search for lower electronic states, 2 runs (72 to 88 atoms): 120 to 182 s each on 16 vCPUs (AMD EPYC).", "optB88-vdW single point on a slab in our DFT code, with a search for lower electronic states, 2 runs (72 to 88 atoms): 48 to 111 s each on 16 vCPUs (AMD EPYC, Intel Xeon).", "RPBE single point on a slab in our DFT code, with a search for lower electronic states, 2 runs (72 to 88 atoms): 37 to 56 s each on 16 vCPUs (AMD EPYC).", "searches for saddles and their ends with a learned potential, and not DFT (88 atoms): 32 s on one shared H100.", "rev-vdW-DF2 force constants of an adsorbate by finite differences in our DFT code, 3 runs (88 atoms): 590 to 1,248 s each on 16 vCPUs (AMD EPYC, Intel Xeon)."]}